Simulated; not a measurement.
{"formula": "Tl2PdSe2", "space_group": "Pbam", "property": "surface energy and work function", "of": {"face": "(1 0 0)", "termination": "Tl, with Se at 1.25 Å and Pd at 2.34 Å beneath it as cut"}, "method": {"name": "r²SCAN+rVV10 on a slab", "program": "dft", "known_error": "In our r²SCAN tests, work functions were 0.2 eV too low on average and up to 0.7 (37 faces of 16 crystals), and five elements' mean surface energies within 21% of measurement; compounds' are untested."}, "notes": ["The surface stress is rough: in our test on one face of a metal, it went from 0.8 to 1.9 N/m with the mesh and the thickness.", "The cut isn't flat, but goes round some atoms.", "The slab is bare and stoichiometric. A learned potential (PET-OMat) chose its cut and starting positions, from which r²SCAN+rVV10 relaxed it, with its middle held. A reconstruction may have been missed, and no other thickness was tried.", "The values leave out spin–orbit coupling."], "caution": "Some of these results are doubtful; see the notes after them.", "structure": {"cell": {"a": 6.035, "b": 11.373, "c": 3.695}, "sites": [["Tl", "4g", 0.1131, 0.347, 0], ["Pd", "2a", 0, 0, 0], ["Se", "4h", 0.1795, 0.1124, 0.5]], "relaxed_in": "r²SCAN+rVV10", "starting_structure": "a calculated one from the Materials Project", "slab": {"atoms": 30, "thickness_A": 18.1, "surface_cell": {"a": 3.69, "b": 11.37, "gamma": 90.0}}}, "values": {"surface_energy_J_per_m2": 0.51, "work_function_eV": 3.4, "tensile_surface_stress_averaged_over_directions_N_per_m": 0.6, "outer_atoms_move_out_from_slab_middle_A": {"Tl": 0.18}}, "ground_state": {"method": "r²SCAN+rVV10", "program": "dft", "energy_above_hull_meV_per_atom": 0, "magnetic_order": "none"}, "notes_on_the_results": {"notes": ["Relaxing moves Tl atoms by up to 1.1 Å, so the values are of a face that has rearranged, and may no longer end as it was cut.", "The cut breaks 28.6 Tl–Se (3.24 to 3.27 Å) bonds per nm², besides 9.5 Tl–Tl (3.74 Å) contacts, for the two new faces together.", "Another cut of this face gives 0.44 J/m².", "The remaining notes are on the crystal's structure and ground state.", "The ground state's bands, in r²SCAN+rVV10, touch or overlap only slightly, and that functional can close a real gap.", "Spin–orbit coupling takes the ground state's density of states at the Fermi level from 0.08 to 0.12 per eV per atom."]}, "run_times": {"this_property": ["The learned potential PET-OMat, first guess at the structure, which DFT may not use (10 atoms): 11 s on 4 vCPUs (AMD EPYC).", "The learned potential PET-OMat, screening and relaxations of candidate slabs, 3 runs (at most 112 atoms): from 18 s (1 face) to 6.4 min (14 faces) on 16 vCPUs (AMD EPYC), summing to 7.7 min.", "r²SCAN+rVV10 relaxation in a fixed cell, 5 runs (cell with vacuum): from 17 s (10 atoms, 60 k-points, 4 steps) to 2.1 min (30 atoms, 40 k-points, 6 steps) on 16 vCPUs, summing to 5.8 min.", "r²SCAN+rVV10 single point, 8 runs: from 11 s (10 atoms, 135 k-points, cell with vacuum) to 48 s (10 atoms, 975 k-points) on 16 vCPUs, summing to 4.2 min.", "r²SCAN+rVV10 single point with band energies (10 atoms, 135 k-points, bands at 26 k-points, cell with vacuum): 26 s on 16 vCPUs (Intel Xeon).", "Together these used 4.9 vCPU-hours.", "These runs were for 5 cuts of its faces together."]}}